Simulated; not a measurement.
{"formula": "CuMgVO4", "space_group": "Cmcm", "property": "point defect", "of": {"defect": "Cu vacancy"}, "method": {"name": "r²SCAN supercell at one k-point, searched from several starting structures in PBEsol, corrected for its size, and set against HSE06's band edges", "program": "VASP 6.6.1, with our DFT code for the band edges and the permittivity, and pydefect 0.10.1 for the correction", "known_error": "This sort of defect wasn't checked systematically, but donors' levels deeper than 0.1 eV were 0.4 eV from measured ones on average, and anion vacancies' 0.6 eV, and localised holes were up to 0.8 eV too deep; formation energies were 0.5 eV off for Schottky and Frenkel pairs, nearly all in halides, and a like calculation of neutral oxygen vacancies was 0.8 eV off."}, "notes": ["Charges from +1 to −1 were calculated, in a supercell of 84 atoms whose images lie 9.6 Å apart. There, at one mean-value k-point, away from Γ, VASP relaxed eight defect structures with PBEsol, and then, with r²SCAN, the best at each charge that the defect held. A relaxation stops, often at its first step in the second functional, once it is predicted to gain under 4 meV more in the first or 8 meV in the second, and that gain is counted. One that runs out of steps may have up to 50 meV left. The size correction (after Kumagai and Oba) uses a static permittivity of 9.6 to 16.5 by axis.", "In such a compound of V, HSE06's gap may be too wide as well as too narrow, and the levels' depths err with it. The edges' error also passes into the formation energies of charged states, and of those with a shallow or localised carrier.", "The remaining notes are on the crystal's structure and ground state.", "r²SCAN binds monovalent Cu in oxides too weakly against divalent Cu and the metal, by about 0.1 eV for each Cu atom in our test against measurement. So it makes Cu₂O unstable against CuO and Cu, though the real one is stable.", "r²SCAN puts Cu's and Ag's filled d levels too high, so such a compound's gap is typically 0.8 to 1.5 eV too narrow, and can close."], "caution": "Some of these results are doubtful; see the notes after them.", "values": {"host_band_gap_eV": 2.64, "stable_charges": [0, -1], "further_charges_may_be_stable": true, "transition_levels": [{"charges": "0/-1", "above_valence_band_eV": 0.54, "below_conduction_band_eV": 2.1, "kind": "hole localised at the defect"}], "formation_energy_with_fermi_level_at_valence_band_top_eV": {"0": 0.65, "-1": 1.19}, "formation_energy_with_fermi_level_in_mid_gap_eV": -0.13, "growth_for_these_energies": {"favours_the_defect": "most", "chemical_potentials_from_elements_at_0_K_eV": {"Cu": 0.0}, "in_equilibrium_with": ["the phases into which the crystal would decompose, in its place", "elemental Cu"]}, "unpaired_electrons": {"0": 1, "-1": 0}, "capture_of_a_carrier": {"charge_before": 0, "captures": "electron", "zero_phonon_line_eV": 2.1, "relaxation_energy_eV": 0.31, "mean_phonon_energy_meV": 68, "huang_rhys_factor": 4.5, "classical_barrier_to_nonradiative_capture_eV": 2.64, "emission_peak_if_radiative_eV": 1.8, "emission_width_at_300_K_eV": 0.37}}, "structure": {"cell": {"a": 5.7, "b": 8.624, "c": 6.246}, "sites": [["Cu", "4c", 0, 0.3362, 0.25], ["Mg", "4a", 0, 0, 0], ["V", "4c", 0, 0.6436, 0.25], ["O", "8f", 0, 0.2412, 0.5299], ["O", "8g", 0.2479, 0.0231, 0.25]], "relaxed_in": "r²SCAN", "starting_structure": "a calculated one from the Materials Project"}, "ground_state": {"method": "r²SCAN", "program": "our DFT code", "energy_above_hull_meV_per_atom": 19, "magnetic_order": "none"}, "notes_on_the_results": {"notes": ["Aligned by the mean electrostatic potential, HSE06's valence-band top lies 0.94 eV below r²SCAN's, and its conduction-band bottom 0.35 eV above r²SCAN's, whose gap is 1.35 eV with the supercell's settings. Unless it is said below, a deep level stays put while those edges move, so its depth changes by that edge's shift.", "At the level (0/−1) the hole is localised on a single Cu (one with 4 O neighbours). Its energy is taken from the orbital that it empties, in the distorted cell with that orbital filled, since r²SCAN would spread it out, and moves with the valence-band top from r²SCAN to HSE06. It isn't known whether the defect can turn positive, since no starting structure put a second hole into the first one's distortion.", "At a charge of −1, its 4 nearest O (at first 1.93 to 2.16 Å away) move about 0.1 Å outwards. At a charge of 0 the defect has the localised hole. 65% of its orbital is on one Cu. The Cu's 4 bonds to O, of 1.93 to 2.16 Å, change by between −0.05 and +0.11 Å.", "These energies put the crystal 19 meV per atom above its competing phases of other formulas, which is within the functional's error, so it is taken as level with them, which narrows the chemical potentials' range or fixes them.", "At a charge of 0 the defect can capture an electron from the conduction-band bottom, which frees 2.10 eV. The atoms then move, by 1.9 amu^½ Å in mass-weighted distance, and give 0.31 eV to phonons, so the emission peaks at 1.80 eV. Of that relaxation, 0.18 eV is the correction for the cell's size, mostly for the ions' polarisation beyond it. The motion and its forces are only those within the cell. By the forces that set off that motion, the phonons' mean energy is 68 meV, and so the Huang–Rhys factor is 4.5. That makes the band 0.34 eV wide at half its height in the cold, and 0.37 eV at 300 K. The two states' parabolas cross 2.6 eV up, which is the classical barrier to capture without light. Any error in HSE06's gap passes into these energies. Stiff modes rule the phonons' mean energy, so the Huang–Rhys factor is a lower bound. The electron is taken from its band's edge, though by this method it first traps itself in this crystal, by 0.24 eV, which would lower the zero-phonon line by as much. In our tests in GaN, this method's emission peaks were 0.15 to 0.9 eV too low.", "By this method a hole also traps itself in the perfect crystal, by 0.19 eV, so no more than the rest of its depth binds it to the defect.", "With the Fermi level at the valence-band top, the formation energy is 3.94 eV at a charge of +1. By these runs that charge is never stable, and in a larger cell the defect may not keep it.", "O₂ is taken as no richer than at 1000 K and 1 bar, and all else is at 0 K. With the Fermi level less than 1.45 eV below the conduction-band bottom its energy is below zero, so it would form until it had pushed the Fermi level back."]}, "run_times": {"this_property": ["Our DFT code, r²SCAN single point (14 atoms, 60 k-points): 9 s on 4 vCPUs (AMD EPYC).", "Our DFT code, HSE06 single point with band energies (14 atoms, 180 k-points, bands at 3 k-points): 1.7 min on 16 vCPUs (AMD EPYC).", "Our DFT code, r²SCAN single point with band energies (14 atoms, 180 k-points, bands at 4 k-points): 14 s on 4 vCPUs (AMD EPYC).", "Our DFT code, r²SCAN DFPT Γ-point phonons, permittivity and Born charges with their ground state (14 atoms, 128 k-points, further k-points of its own for the field's response): 36 s on 16 vCPUs (AMD EPYC).", "pydefect, finite-size charge corrections, 12 runs: 2 to 3 s each on 4 vCPUs (AMD EPYC), summing to 28 s.", "Its runs, timed or not, include those on the perfect crystal, and any on an element, but not those behind its hull of competing phases."]}}